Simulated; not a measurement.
{"formula": "HfCo6Si4", "space_group": "P-6m2", "property": "magnetocrystalline anisotropy and orbital moments", "method": {"name": "r²SCAN with spin–orbit coupling, in the projected form, by second variation, summed by tetrahedra, without the spins' canting", "program": "dft", "known_error": "On 20 ferromagnetic metals in our tests, given their measured structures and orders, it had the measured easy direction for 16 and the anisotropy constant within a factor of two for 10, but another order can reverse its sign. r²SCAN has no unique form for spins that can tilt. On 60 random magnets with small cells, in the DFT code but with smearing, older PAW data and coarser k-meshes, the spin–orbit part in its multicollinear form, which we trust less, differed from the projected form's by a median of 21%, and had the other sign for 6."}, "notes": ["With so heavy an element, second variation can be a third off a self-consistent result.", "The anisotropy is for 0 K, and includes the dipolar energy. We haven't tested the orbital moments against measurements.", "The remaining notes are on the crystal's structure and ground state.", "r²SCAN puts the magnetic metals Cr, Fe and Co too low in energy beside many of their compounds, so one that has been made can seem unstable, most of all where that element is among its competing phases.", "r²SCAN can give a metal moments that are too large, or that the real one lacks, and can choose the wrong order."], "values": {"anisotropy_constant_MJ_per_m3": -0.094, "anisotropy_energy_meV_per_magnetic_atom": -0.025, "easy_plane_at_right_angles_to": "c", "direction_is_clear_of_the_k_point_error": true, "orbital_moments_μB": {"spins along c": {"Co2": 0.024}, "spins along a": {"Co2": 0.031}}}, "structure": {"cell": {"a": 6.472, "c": 3.53}, "sites": [["Hf", "1a", 0, 0, 0], ["Co", "3j", 0.5339, 0.4661, 0], ["Co", "3k", 0.2025, 0.7975, 0.5], ["Si", "1c", "1/3", "2/3", 0], ["Si", "3k", 0.8029, 0.1971, 0.5]], "relaxed_in": "r²SCAN", "starting_structure": "a guess, made by putting other elements into a structure that a learned potential had relaxed, and scaling its cell"}, "ground_state": {"method": "r²SCAN", "program": "dft", "energy_above_hull_meV_per_atom": 9, "magnetic_order": "antiferromagnetic"}, "notes_on_the_results": {"notes": ["In the calculated order, spins are parallel out to 2.54 Å, and opposed in all of the Co2–Co2 pairs at 3.53 Å and in none at 3.93 Å. An element's sites are numbered as they come in the structure. The real crystal's pattern can be another.", "Spin–orbit coupling is added to the collinear state by second variation. In r²SCAN the spin moments within atomic spheres are Co2 ±0.74 μB.", "The spins lie in the plane at right angles to c. Along c they cost 0.0249 meV per magnetic atom more, so K = −0.094 MJ/m³, to within about 0.005 from the k-points and how they are summed.", "In meV per magnetic atom, the energy along a less that along c is made of −0.0221 from spin–orbit coupling in second variation with smearing, +0.0017 from removing the smearing and −0.0046 from the dipolar fields between the atoms (without a sample's shape). Half the change in each element's spin–orbit energy is Hf −0.0497, Co +0.0253, Si +0.0007. That splits what two elements cause together equally between them, and would add up to the first part if second order were exact.", "Orbital moments are means over a site's atoms, projected on orthogonalised (Löwdin) atomic orbitals, in second variation, and positive where parallel to the atom's spin.", "The dipolar part is summed over the spin density of the run without spin–orbit coupling. It leaves out each atom's field on itself, taking an atom to be all the points that lie nearest to it. With touching spheres as the atoms, it would be −0.0045 meV per magnetic atom, in place of −0.0046.", "In its projected form, r²SCAN sees the spin density only along the direction that is being tested, so a tilt of the spins away from that direction has no exchange field. Symmetry lets the spins cant when they lie along some of these directions. The projected form leaves out the energy of that canting, which can exceed the whole anisotropy, and reverse its sign.", "The finest k-mesh has 1,728 points. The directions' energies are summed on it by tetrahedra, which have no smearing but converge more slowly with the k-mesh. The density, the spin and orbital moments and the elements' shares have a Gaussian smearing of 0.1 eV. The PAW data and the cutoff, of 561 eV, are the defaults of the DFT code."]}, "run_times": {"this_property": ["r²SCAN single point (22 atoms, 6×6×6 k-mesh, spin-polarised): 60 s on 8 vCPUs (Intel Xeon).", "NumPy and SciPy, dipolar sum over the spin density: 14 s on 8 vCPUs (Intel Xeon).", "r²SCAN single point with force-theorem magnetic anisotropy, continued from the converged state (22 atoms, 6×6×6 k-mesh, 12×12×12 k-mesh for the non-self-consistent bands, spin-polarised): 8.7 min on 8 vCPUs (Intel Xeon).", "Together these used 80 vCPU-minutes."]}}